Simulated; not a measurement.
{"formula": "Ti2RhPtGa2", "space_group": "P-6m2", "property": "magnetic moments under pressure", "method": {"name": "r²SCAN, from cells of slightly less and more volume with the shape and atoms relaxed, at 0 K", "program": "dft", "known_error": "In our tests of r²SCAN on three strongly magnetic metals, the net moment's fall with pressure was within 12% of the measured one in two of them, but three times too small in YFe₂, and in 29 crystals whose d ln m/d ln V was 1 or more, another meta-GGA found no magnetic order in half, and typically differed by a factor of two in the rest."}, "notes": ["The values leave out spin–orbit coupling."], "caution": "The crystal's structure or ground state is in some doubt; see the notes after the results.", "values": {"log_moment_slope_with_log_volume": 3.58, "hydrostatic_bulk_modulus_GPa": 161}, "structure": {"cell": {"a": 4.365, "c": 5.439}, "sites": [["Ti", "2g", 0, 0, 0.2388], ["Rh", "1c", "1/3", "2/3", 0], ["Pt", "1f", "2/3", "1/3", 0.5], ["Ga", "1d", "1/3", "2/3", 0.5], ["Ga", "1e", "2/3", "1/3", 0]], "relaxed_in": "r²SCAN", "starting_structure": "a calculated one from the Open Quantum Materials Database"}, "ground_state": {"method": "r²SCAN", "program": "dft", "energy_above_hull_meV_per_atom": 27, "magnetic_order": "antiferromagnetic"}, "notes_on_the_results": {"notes": ["With 2% less and more volume (steps of 0.02 in ln V), and the shape and atoms relaxed, in the same magnetic order, the pressure changes by +3.30 and −3.12 GPa, which is a bulk modulus of 161 GPa. Each 1% of volume changes a by 0.21% and c by 0.58%.", "The integral of the spin density's size, which is 0.18 μB per atom, changes by −8.25% when squeezed and by +6.07% when stretched, so d ln m/d ln V is 3.58.", "The remaining notes are on the crystal's structure and ground state.", "Only some starts reach its moments, and DFT often gives such a metal moments that the real one lacks, so this one's may not be real."]}, "run_times": {"this_property": ["r²SCAN relaxation in a fixed cell, 8 runs (12 atoms, 540 k-points, spin-polarised): from 47 s (3 steps) to 80 s (4 steps) on 16 vCPUs (AMD EPYC), summing to 8.6 min."]}}